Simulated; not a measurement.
{"formula": "Ti3V3Pd2", "space_group": "R32", "property": "magnetocrystalline anisotropy and orbital moments", "method": {"name": "r²SCAN with spin–orbit coupling, in the projected form, by second variation, summed by tetrahedra, without the spins' canting", "program": "dft", "known_error": "On 20 ferromagnetic metals in our tests, given their measured structures and orders, it had the measured easy direction for 16 and the anisotropy constant within a factor of two for 10, but another order can reverse its sign. r²SCAN has no unique form for spins that can tilt. On 60 random magnets with small cells, in the DFT code but with smearing, older PAW data and coarser k-meshes, the spin–orbit part in its multicollinear form, which we trust less, differed from the projected form's by a median of 21%, and had the other sign for 6."}, "notes": ["The anisotropy is for 0 K, and includes the dipolar energy. We haven't tested the orbital moments against measurements."], "caution": "The crystal's structure or ground state is in some doubt; see the notes after the results.", "structure": {"cell": {"a": 6.989, "c": 8.537}, "sites": [["Ti", "9d", 0.7446, 0, 0], ["V", "9e", 0.2439, 0, 0.5], ["Pd", "6c", 0, 0, 0.2458]], "relaxed_in": "r²SCAN", "starting_structure": "a calculated one from the Open Quantum Materials Database"}, "values": {"anisotropy_constant_MJ_per_m3": 0.15, "anisotropy_energy_meV_per_magnetic_atom": 0.037, "easy_axis": "c", "direction_is_clear_of_the_k_point_error": true, "orbital_moments_μB": {"spins along c": {"V": -0.017}, "spins along a": {"V": -0.019}}}, "ground_state": {"method": "r²SCAN", "program": "dft", "energy_above_hull_meV_per_atom": 51, "magnetic_order": "antiferromagnetic"}, "notes_on_the_results": {"notes": ["In the calculated order, spins are parallel out to 2.95 Å, and opposed in all of the V–V pairs at 3.04 Å. The real crystal's pattern can be another.", "Spin–orbit coupling is added to the collinear state by second variation. In r²SCAN the spin moments within atomic spheres are V ±1.36 μB.", "The easy axis is c. Spins at right angles to it, along a, cost 0.0368 meV per magnetic atom more, so K = 0.147 MJ/m³, to within about 0.056 from the k-points and how they are summed.", "In meV per magnetic atom, the energy along a less that along c is made of +0.0314 from spin–orbit coupling in second variation with smearing, +0.0278 from removing the smearing and −0.0225 from the dipolar fields between the atoms (without a sample's shape). Half the change in each element's spin–orbit energy is Ti −0.0031, V −0.0089, Pd +0.0421. That splits what two elements cause together equally between them, and would add up to the first part if second order were exact. The shares leave out what removing the smearing adds, so they are at best a rough guide to which element causes the anisotropy.", "Orbital moments are means over a site's atoms, projected on orthogonalised (Löwdin) atomic orbitals, in second variation, and positive where parallel to the atom's spin.", "The dipolar part is summed over the spin density of the run without spin–orbit coupling. It leaves out each atom's field on itself, taking an atom to be all the points that lie nearest to it. With touching spheres as the atoms, it would be −0.023 meV per magnetic atom, in place of −0.022.", "In its projected form, r²SCAN sees the spin density only along the direction that is being tested, so a tilt of the spins away from that direction has no exchange field. Symmetry lets the spins cant when they lie along some of these directions. The projected form leaves out the energy of that canting, which can exceed the whole anisotropy, and reverse its sign.", "The finest k-mesh has 1,944 points. The directions' energies are summed on it by tetrahedra, which have no smearing but converge more slowly with the k-mesh. The density, the spin and orbital moments and the elements' shares have a Gaussian smearing of 0.1 eV. The PAW data and the cutoff, of 429 eV, are the defaults of the DFT code.", "The remaining notes are on the crystal's structure and ground state.", "Only some starts reach its moments, and DFT often gives such a metal moments that the real one lacks, so this one's may not be real."]}, "run_times": {"this_property": ["r²SCAN single point (16 atoms, 243 k-points, spin-polarised): 32 s on 8 vCPUs (Intel Xeon).", "NumPy and SciPy, dipolar sum over the spin density: 5 s on 8 vCPUs (Intel Xeon).", "r²SCAN single point with force-theorem magnetic anisotropy, continued from the converged state (16 atoms, 243 k-points, 1,944-point k-mesh for the non-self-consistent bands, spin-polarised): 5.3 min on 8 vCPUs (Intel Xeon).", "Together these used 47 vCPU-minutes."]}}